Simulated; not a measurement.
{"formula": "BaLa2Sc2O7", "space_group": "P4_2/mnm", "property": "point defect", "of": {"defect": "Zr on La's site"}, "method": {"name": "r²SCAN supercell at one k-point, searched from several starting structures in PBEsol, corrected for its size, and set against HSE06's band edges", "program": "VASP 6.6.1, with our DFT code for the band edges and the permittivity, and pydefect 0.10.1 for the correction", "known_error": "Twenty donors' levels were 0.15 eV from measured ones on average, but the seven deeper than 0.1 eV were 0.4 off and the worst 1.4; formation energies were 0.5 eV off for Schottky and Frenkel pairs, nearly all in halides, and a like calculation of neutral oxygen vacancies was 0.8 eV off."}, "notes": ["Charges from +1 to −1 were calculated, in a supercell of 192 atoms whose images lie 11.6 Å apart. There, at one mean-value k-point, away from Γ, VASP relaxed eleven defect structures with PBEsol, and then, with r²SCAN, the best at each charge that the defect held. A relaxation stops, often at its first step in the second functional, once it is predicted to gain under 4 meV more in the first or 8 meV in the second, and that gain is counted. One that runs out of steps may have up to 50 meV left. The size correction (after Kumagai and Oba) uses a static permittivity of 25.", "Each charge's spin was chosen at a k-point that splits degenerate levels, and in PBEsol unless another came close there, so a higher one may be the true one. Only the nearest neighbours are listed, so longer bonds may be left out. HSE06 often makes so wide a gap too narrow, by a few tenths of an eV or, in the widest, by over 2 eV, so levels may lie further from one edge or both than is given, and one just inside the true gap may be missed. The edges' error also passes into the formation energies of charged states, and of those with a shallow or localised carrier.", "The remaining notes are on the crystal's structure and ground state.", "The gap in r²SCAN is typically 20 to 30% too narrow, by our tests."], "caution": "Some of these results are doubtful; see the notes after them.", "structure": {"cell": {"a": 5.824, "c": 20.663}, "sites": [["Ba", "4f", 0.2418, 0.2418, 0], ["La", "8j", 0.23, 0.23, 0.1836], ["Sc", "8j", 0.2443, 0.2443, 0.4007], ["O", "4e", 0, 0, 0.0942], ["O", "4e", 0, 0, 0.376], ["O", "4g", 0.2813, 0.7187, 0], ["O", "8h", 0, 0.5, 0.11], ["O", "8j", 0.305, 0.305, 0.2921]], "relaxed_in": "r²SCAN", "starting_structure": "a calculated one from the Materials Project"}, "values": {"host_band_gap_eV": 5.33, "stable_charges": null, "transition_levels": [{"charges": "+1/0", "above_valence_band_eV": null, "below_conduction_band_eV": null}, {"charges": "0/-1", "above_valence_band_eV": null, "below_conduction_band_eV": null}], "formation_energy_with_fermi_level_at_valence_band_top_eV": {"+1": -2.93, "0": null, "-1": 6.78}, "formation_energy_with_fermi_level_in_mid_gap_eV": -0.26, "growth_for_these_energies": {"favours_the_defect": "most", "chemical_potentials_from_elements_at_0_K_eV": {"Zr": -0.11, "La": -0.57}, "in_equilibrium_with": ["elemental Ba", "solid LaScO₃ from the Materials Project", "solid Ba₂LaSc₃O₈ from our own calculations", "solid BaZrO₃ from the Materials Project"]}, "unpaired_electrons": {"+1": 0, "0": 1, "-1": 0}}, "ground_state": {"method": "r²SCAN", "program": "our DFT code", "energy_above_hull_meV_per_atom": 0, "magnetic_order": "none"}, "notes_on_the_results": {"notes": ["Aligned by the mean electrostatic potential, HSE06's valence-band top lies 0.69 eV below r²SCAN's, and its conduction-band bottom 0.38 eV above r²SCAN's, whose gap is 4.26 eV with the supercell's settings. Unless it is said below, a deep level stays put while those edges move, so its depth changes by that edge's shift.", "At a charge of +1, it has 7 O at 2.00 to 2.43 Å, where La had 7 O at 2.33 to 2.65 Å. At a charge of −1, it has 5 O at 2.03 to 2.66 Å, where La had 7 O at 2.33 to 2.65 Å (of which 2 O are now 3.41 Å away), and lies 0.5 Å off the site. At a charge of 0 the defect has the localised electron. 44% of its orbital is on one Zr, with 28% in all on three La nearby. The Zr's 7 bonds to O, of 2.00 to 2.43 Å, change by between −0.08 and +0.59 Å. The Zr moves 0.23 Å relative to those neighbours.", "The following capture's numbers are only for information, and aren't settled, since the energy of one of its two charges isn't. At a charge of 0 the defect can capture a hole from the valence-band top, which frees 4.85 eV. The atoms then move, by 4.4 amu^½ Å in mass-weighted distance, and give 1.11 eV to phonons, so the emission peaks at 3.74 eV. Of that relaxation, 0.23 eV is the correction for the cell's size, mostly for the ions' polarisation beyond it. The motion and its forces are only those within the cell. By the forces that set off that motion, the phonons' mean energy is 52 meV, and so the Huang–Rhys factor is 21. That makes the band 0.57 eV wide at half its height in the cold, and 0.65 eV at 300 K. The two states' parabolas cross 3.1 eV up, which is the classical barrier to capture without light. Any error in HSE06's gap passes into these energies.", "Where Zr has a partly filled d or f shell, its levels are less sure, since r²SCAN misplaces such a shell. Much of the conduction-band bottom lies on La, whose 4f levels r²SCAN misplaces, so the defect's levels are less sure than usual.", "At a charge of 0 the electron is loosely trapped. In our tests such ones came out up to 1.1 eV deeper than in HSE06, so that charge's energy and levels aren't settled.", "These numbers aren't settled, and are only for information. The charges that came out stable are +1, 0 and −1. With the Fermi level at the valence-band top, the formation energy came out at 1.92 eV at a charge of 0. A localised carrier's energy is from an orbital of the distorted cell without it, and moves with its band edge from r²SCAN to HSE06. Counted from the valence-band top, the runs put the level (+1/0) at 4.85 eV and the level (0/−1) at 4.86 eV.", "O₂ is taken as no richer than at 1000 K and 1 bar, and all else is at 0 K. With the Fermi level less than 2.93 eV above the valence-band top its energy is below zero, so it would form until it had pushed the Fermi level back."]}, "run_times": {"this_property": ["Our DFT code, r²SCAN single point (48 atoms, 16 k-points): 43 s on 4 vCPUs (Intel Xeon).", "Our DFT code, HSE06 single point with band energies (48 atoms, 16 k-points, bands at 2 k-points): 7.2 min on 32 vCPUs (Intel Xeon).", "Our DFT code, r²SCAN single point with band energies (48 atoms, 36 k-points, bands at 4 k-points): 24 s on 16 vCPUs (Intel Xeon).", "Our DFT code, r²SCAN DFPT Γ-point phonons, permittivity and Born charges with their ground state (48 atoms, 16 k-points, 16-point k-mesh for the field's response in a reduced basis): 25 min on 16 vCPUs (AMD EPYC).", "pydefect, finite-size charge corrections, 18 runs: 3 to 23 s each on 4 vCPUs, summing to 2.4 min.", "Its runs, timed or not, include those on the perfect crystal, and any on an element, but not those behind its hull of competing phases."]}}